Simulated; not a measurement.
{"formula": "K3CeNp2Se6", "space_group": "C2/m", "property": "band gap", "method": {"name": "HSE06, without phonons or spin–orbit coupling", "program": "dft", "known_error": "We have no test on such magnets, and in our tests on four magnetic dioxides of actinides HSE06 missed the measured gap by 0.3 eV on average."}, "notes": ["The least direct gap is taken within one spin.", "HSE06 with spin–orbit coupling isn't set up here for magnets.", "Spin–orbit coupling, which is left out, splits a partly filled f shell, and may change this gap markedly.", "Coordinates of k are in the reciprocal axes of the conventional cell.", "The remaining notes are on the crystal's structure and ground state.", "r²SCAN leaves the 4f electron of trivalent Ce at the Fermi level, which can make an insulator a metal. A partly filled 4f shell has several states in r²SCAN, and a calculation can end in one that is up to 0.1 eV per atom above the lowest.", "A partly filled 5f shell has several states in r²SCAN, and a calculation can end in one that is up to 0.1 eV per atom above the lowest, with another gap and another ranking of the magnetic orders.", "The ground state's moments on neptunium are the spins alone, without the orbital moments that spin–orbit coupling brings. The real moments on neptunium, and their order, may be quite different, or they may vanish.", "r²SCAN puts the filled 5f levels of neptunium too high and the empty ones too low, so the real gap may be much wider than r²SCAN's.", "r²SCAN+rVV10 can choose the wrong magnetic order, or give one to a crystal that really has none."], "caution": "The crystal's structure or ground state is in some doubt; see the notes after the results.", "structure": {"cell": {"a": 7.496, "b": 12.969, "c": 7.95, "beta": 108.21}, "sites": [["K", "2a", 0, 0, 0], ["K", "4g", 0, 0.3343, 0], ["Ce", "2d", 0, 0.5, 0.5], ["Np", "4h", 0, 0.167, 0.5], ["Se", "4i", 0.2354, 0, 0.7129], ["Se", "8j", 0.2394, 0.3316, 0.7133]], "relaxed_in": "r²SCAN+rVV10", "starting_structure": "a calculated one from the Alexandria database"}, "values": {"band_gap_eV": 1.66, "gap_type": "indirect", "valence_top_at": "Γ", "conduction_bottom_at": "zone-boundary point k = (0, 1, 0)", "least_direct_gap_eV": 1.96, "least_direct_gap_at": "zone-boundary point k = (0.5, 0.5, −0.5)", "band_gap_with_spin_orbit_eV": null}, "ground_state": {"method": "r²SCAN+rVV10", "program": "dft", "energy_above_hull_meV_per_atom": 0, "band_gap_eV": 0.8, "magnetic_order": "ferromagnetic", "kind_of_order_is_decided_in_this_method": false}, "notes_on_the_results": {"notes": ["Both edges belong to the majority spin.", "The remaining notes are on the crystal's structure and ground state.", "The magnetic order is undecided, since the runs disagree on how the lowest states rank.", "The magnetic order is in doubt, since the runs that ranked the orders may have filled the orbitals differently."]}, "run_times": {"this_property": ["HSE06 single point with band energies, 2 runs (12 atoms, 3×3×3 k-mesh, bands at 6 k-points, spin-polarised): 5.7 to 14 min each on 16 vCPUs.", "PBEsol+U single point, 2 runs (12 atoms, 8 k-points, spin-polarised): 24 s to 5.0 min each on 4 vCPUs (Intel Xeon).", "PBEsol+U search for the lowest filling of the orbitals (12 atoms, 8 k-points, spin-polarised, light settings): 70 s on 4 vCPUs (Intel Xeon).", "Together these used 5.6 vCPU-hours."]}}